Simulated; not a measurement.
{"formula": "Tb5O4(SeO3)2Cl3", "space_group": "C2/m", "property": "band gap", "method": {"name": "HSE06, without phonons or spin–orbit coupling", "program": "our DFT code"}, "notes": ["HSE06's band edges were sought on its k-mesh, at points where the ground state's bands lie at or near their edges, and where its own levels pointed to a narrower gap. So a place that symmetry doesn't fix is usually taken from those bands, and is only rough.", "Real 4f levels can lie within the gap, and absorb light below it.", "Coordinates of k are in the reciprocal axes of the conventional cell.", "The remaining notes are on the crystal's structure and ground state.", "Tb is calculated as trivalent, with its 4f electrons held in the core, so their moment and levels are left out. Its PAW file is pslibrary's, regenerated with an added f projector that was set by agreement with VASP."], "structure": {"cell": {"a": 12.186, "b": 5.455, "c": 9.811, "beta": 90.62}, "sites": [["Tb", "2a", 0, 0, 0], ["Tb", "4i", 0.2876, 0, 0.8961], ["Tb", "4i", 0.4012, 0, 0.235], ["Se", "4i", 0.0923, 0, 0.3159], ["Cl", "2d", 0, 0.5, 0.5], ["Cl", "4i", 0.1641, 0, 0.6497], ["O", "4i", 0.2257, 0, 0.2843], ["O", "8j", 0.0563, 0.2375, 0.2048], ["O", "8j", 0.1441, 0.2543, 0.9408]], "relaxed_in": "r²SCAN", "starting_structure": "a calculated one from the Materials Project"}, "values": {"band_gap_eV": 5.39, "gap_type": "indirect", "valence_top_at": "near k = (0.5, 0, 0)", "conduction_bottom_at": "near k = (0.04, 0.53, −0.49)", "least_direct_gap_eV": 5.56, "least_direct_gap_at": "Γ"}, "ground_state": {"method": "r²SCAN", "program": "our DFT code", "energy_above_hull_meV_per_atom": 1, "band_gap_eV": 4.32, "magnetic_order_without_4f_moments": "none"}, "notes_on_the_results": {"notes": ["The remaining notes are on the crystal's structure and ground state.", "Tb's filled 4f level can really lie above the anions' bands, and narrow the gap greatly. Tb₂O₃'s measured optical gap is 3.8 eV (quoted by Gillen et al., arXiv:1208.0503), while in our test HSE06 gave 5.1 with Tb's 4f shell frozen."], "on_the_method": {"known_error": "In our tests on crystals other than halides to which it gave 4 to 6 eV, HSE06 missed 14 measured band gaps by 0.4 eV on average, nearly always too narrow, and 28 edges of absorption by as much, either way."}}, "run_times": {"this_property": ["Our DFT code, HSE06 single point with band energies (20 atoms, 24 k-points, bands at 6 k-points): 2.9 min on 16 vCPUs (AMD EPYC)."]}}